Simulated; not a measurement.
{"formula": "PdSnS4", "space_group": "P2/m", "property": "electric field gradients and quadrupole couplings", "method": {"name": "r²SCAN+rVV10", "program": "dft", "known_error": "In our tests on 74 crystals, 83 quadrupole couplings of various elements lay typically 10% from the measured ones, and within 25% four times in five, though small ones can be far off."}, "notes": ["The gradients are for atoms at rest. Vzz is the tensor's principal value of largest size. A coupling is the size of eQVzz/h, for the isotope's tabulated quadrupole moment Q (Stone, IAEA, INDC(NDS)-0833, 2021). A site's number counts its element's sites in the structure's order.", "Spin–orbit coupling is left out, which can move the gradients at and beside Sn. In our tests it moved some heavy elements' by next to nothing, and Bi's in Bi₂Se₃ by over half."], "caution": "The crystal's structure or ground state is in some doubt; see the notes after the results.", "structure": {"cell": {"a": 6.196, "b": 3.61, "c": 5.529, "beta": 90.85}, "sites": [["Pd", "1a", 0, 0, 0], ["Sn", "1e", 0.5, 0.5, 0], ["S", "2m", 0.3192, 0, 0.2558], ["S", "2n", 0.1452, 0.5, 0.7654]], "relaxed_in": "r²SCAN+rVV10", "starting_structure": "a calculated one from the Open Quantum Materials Database"}, "values": {"sites": {"Pd": {"Vzz_1e21_V_per_m2": null}, "Sn": {"Vzz_1e21_V_per_m2": -4.35, "asymmetry": 0.7}, "S1": {"Vzz_1e21_V_per_m2": 7.3, "asymmetry": 0.47, "Vzz_axis": "at 14° to its shortest bond (to Pd)", "isotope": "33S", "quadrupole_coupling_size_MHz": 12.3, "highest_NQR_line_MHz": 6.34}, "S2": {"Vzz_1e21_V_per_m2": -7.71, "asymmetry": 0.04, "Vzz_axis": "at 75° to its shortest bond (to Pd)", "isotope": "33S", "quadrupole_coupling_size_MHz": 12.9, "highest_NQR_line_MHz": 6.47}}}, "ground_state": {"method": "r²SCAN+rVV10", "program": "dft", "energy_above_hull_meV_per_atom": 43, "magnetic_order": "none"}, "notes_on_the_results": {"notes": ["In 10²¹ V/m², Vzz comes out as −0.39 (asymmetry 0.64) at Pd. That isn't given as a value, since it's what is left of large parts that cancel, on which our codes have disagreed.", "By Löwdin's projections, S1's p orbital along the axis of Vzz holds 1.42 electrons, and the two across it 1.55 each on average; S2's p orbital along the axis of Vzz holds 1.57 electrons, and the two across it 1.43 each on average. These counts move charge from anions to cations, so they compare only between sites with like neighbours, and to about 0.03 electron. In our tests an imbalance of under 0.2 electron followed the gradient poorly.", "The remaining notes are on the crystal's structure and ground state.", "The crystal's relaxation moved far from the starting structure.", "In r²SCAN+rVV10, a gap as narrow as this crystal's is often half the real one, or less."]}, "run_times": {"this_property": ["r²SCAN+rVV10 single point with electric field gradients (6 atoms, 300 k-points): 11 s on 4 vCPUs (AMD EPYC).", "r²SCAN+rVV10 single point (6 atoms, 300 k-points): 10 s on 4 vCPUs (AMD EPYC).", "Together these used 84 vCPU-seconds."]}}